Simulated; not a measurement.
{"formula": "K2TcI6", "space_group": "P2_1/c", "property": "relaxed structure and formation energy", "method": {"name": "r²SCAN+rVV10", "program": "our DFT code", "known_error": "On compounds with a large volume per atom in our tests, it missed measured formation enthalpies by 0.06 eV per atom and volumes by 1.7% on average. Its competing phases and elements may have used one too. Put on one zero, their energies agreed within 0.13 meV per atom in nine of ten, but about one magnetic run in fifty ended in another state."}, "notes": ["The values with spin–orbit coupling rest on a further run, with no atom moved and the spins started along c. All the others leave it out. In our tests on six compounds, our DFT code and VASP differed by 0.01 eV per atom on average in the coupling's effect on the formation energy.", "The hull is built from a list of measured and predicted phases of these elements, in the same method. Most of those were relaxed by a learned potential and then loosely by DFT, which in a few left the potential's cell as it was.", "In our tests the cohesive energies of 22 transition metals missed by 0.4 eV per atom on average, and a compound carries its elements' errors in proportion.", "The density takes Tc's mass number as 98.", "A label such as I1 counts that element's sites, in the structure's order.", "The formation energy is relative to bcc K, hcp Tc and solid I₂.", "Technetium has no stable isotope, so this crystal is radioactive.", "Without a U, the gap in r²SCAN+rVV10 of a compound with moments on an open d shell can be several times too narrow.", "With spin–orbit coupling a gap in r²SCAN+rVV10 is usually too narrow, so it needn't be nearer the real one than the gap without.", "r²SCAN+rVV10 can choose the wrong magnetic order, or give one to a crystal that really has none."], "caution": "Some of these results are doubtful; see the notes after them.", "structure": {"cell": {"a": 7.715, "b": 7.965, "c": 13.52, "beta": 124.19}, "sites": [["K", "4e", 0.2777, 0.0705, 0.7508], ["Tc", "2a", 0, 0, 0], ["I", "4e", 0.1696, 0.501, 0.7408], ["I", "4e", 0.2216, 0.7128, 0.0288], ["I", "4e", 0.3259, 0.1943, 0.0361]], "relaxed_in": "r²SCAN+rVV10", "before_relaxation": {"source": "a measured one from the Crystallography Open Database", "space_group": "P2_1/c", "cell": {"a": 7.8, "b": 7.846, "c": 13.73, "beta": 124.23}, "sites": [["K", "4e", 0.2666, 0.0405, 0.7513], ["Tc", "2a", 0, 0, 0], ["I", "4e", 0.1899, 0.5028, 0.738], ["I", "4e", 0.2199, 0.7177, 0.0187], ["I", "4e", 0.3064, 0.2026, 0.0252]]}}, "values": {"formation_energy_eV_per_atom": -0.9, "energy_above_hull_meV_per_atom": 0, "cohesive_energy_eV_per_atom": 2.81, "band_gap_eV": 1.35, "gap_is_direct": true, "least_direct_gap_eV": 1.35, "density_g_per_cm3": 4.53, "volume_Å3_per_atom": 38.18, "magnetic_order": "antiferromagnetic", "kind_of_order_is_decided_in_this_method": true, "net_moment_μB_per_formula_unit": 0.0, "formation_energy_with_spin_orbit_eV_per_atom": -0.887, "band_gap_with_spin_orbit_eV": 1.07, "dimensions_of_bonding": 3, "is_polar": false, "nearest_neighbours_Å": {"Tc–I": 2.74, "K–I": 3.49}, "neighbours": {"K": "9 I at 3.49 to 4.24 Å [1 more I at 4.60 Å]", "Tc": "6 I (2 at 2.74 and 4 at 2.75 Å) [TcI₆ octahedron]", "I1": "1 Tc at 2.74 Å and 3 K (1 at 3.51, 1 at 3.56 and 1 at 4.24 Å)", "I2": "1 Tc at 2.75 Å and 3 K (1 at 3.58, 1 at 3.72 and 1 at 3.75 Å)", "I3": "1 Tc at 2.75 Å and 3 K (1 at 3.49, 1 at 3.65 and 1 at 3.79 Å)"}, "lowest_mixture_of_other_formulas": [{"formula": "TcI4", "space_group": "Pbca", "share_of_atoms": 0.556, "formation_energy_eV_per_atom": -0.215, "structure_is_by_analogy": true}, {"formula": "KI", "space_group": "Fm-3m", "share_of_atoms": 0.444, "formation_energy_eV_per_atom": -1.693, "structure_is_from": "the Materials Project"}], "energy_above_that_mixture_meV_per_atom": -27}, "measured": ["Measured at an unlisted temperature: a = 7.800 Å, b = 7.846 Å, c = 13.730 Å and β = 124.23° (Zhurnal Neorganicheskoi Khimii 32, 2944, 1987; COD 1540333). The relaxed volume is 1.1% smaller. In the measured cell, the relaxed fractional coordinates put every atom within 0.26 Å of its measured place.", "Measured: volume 38.60 Å³/atom (diffraction)."], "notes_on_the_results": {"notes": ["DFT reaches this structure both by itself and after a learned potential has taken the relaxation's first steps. No distortion of lower symmetry was looked for, except any that an order of spins or orbitals brings, so the crystal may be unstable against one.", "An estimate puts this formula's other structure higher. It rests on a stored DFT result in our DFT code's r²SCAN, shifted by a fit to the scale of our DFT code's r²SCAN+rVV10. Only the shift depends on a structure that a learned potential relaxed.", "The band gap is direct, at Γ. The conduction bands are as low at the zone-boundary point k = (0, 0, 0.5), to within 0.01 eV. Here k is in the reciprocal axes of the conventional cell.", "Its band edges weren't searched for again with spin–orbit coupling, so its gap with that may be too wide."]}, "run_times": {"relaxation_and_ground_state": ["Our DFT code, r²SCAN+rVV10 single point, 10 runs (spin-polarised): from 10 s (18 atoms, 18 k-points, light settings) to 34 s (36 atoms, 8 k-points, light settings) on 16 vCPUs (AMD EPYC), summing to 3.1 min.", "Our DFT code, r²SCAN+rVV10 single point (18 atoms, 18 k-points, light settings): 14 s on 4 vCPUs (AMD EPYC).", "Our DFT code, r²SCAN+rVV10 relaxation, 5 runs (18 atoms, spin-polarised): from 19 s (8 k-points, 4 steps) to 2.0 min (36 k-points, 9 steps) on 16 vCPUs (AMD EPYC), summing to 4.4 min.", "Our DFT code, r²SCAN+rVV10 single point with band energies, 4 runs (18 atoms, spin-polarised): from 24 s (12 k-points, bands at 15 k-points) to 82 s (60 k-points, bands at 100 k-points) on 16 vCPUs (AMD EPYC), summing to 3.6 min.", "Our DFT code, r²SCAN+rVV10+SOC single point with band energies (18 atoms, 12 k-points, bands at 15 k-points): 4.4 min on 16 vCPUs (AMD EPYC).", "Together these used 4.2 vCPU-hours."]}}